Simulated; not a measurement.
{"series": "recombinative desorption, as the face changes (reaction: Cl* + H* → HCl(g); crystal: Si; cover of the other sites: H; site's atoms: Si and Ge)", "what_changes": "the face", "about": "These values are gathered from the members' own records, and the series may have further members that aren't given here. A pair of members is compared in the methods that have both. The methods disagree on it if two put it in opposite orders, each by more than any stated margin, and it's otherwise too close to tell if one is within that margin. Signs are counted likewise. A percentage is null where the mean size is within the margin. Agreement between methods doesn't show that they're right.", "quantities": [{"quantity": "the barrier from the lowest earlier minimum on the surface to the saddle, in eV", "methods_and_checks": [{"for": ["(001)-2×1 with rebonded SB steps, at two neighbouring rebonded atoms at a step's foot (Si–Cl and Ge–H)", "(001)-2×1 with unrebonded SB steps, at two neighbouring atoms of a step's edge (Si–Cl and Ge–H)", "(111), at two neighbouring top atoms (Si–Cl and Ge–H)"], "about": "Plane-wave PAW DFT on slabs in the DFT code, with no zero-point terms. A learned potential proposed the structures, r²SCAN+rVV10 converged them, and any other method is a single point on those. This sort of step missed our check against measurements. Against 6 measured barriers to the desorption of H₂ from Si, Ge and diamond, and of HCl and HBr from Ge, with zero-point terms added and the lowest of our mechanisms for each, r²SCAN+rVV10 was off by 0.33 eV on average (15% of their mean size), and too high in 4. On the same structures the error was 0.34 eV (15%) in HSE06-D3(BJ), 0.43 eV (19%) in rev-vdW-DF2, 0.49 eV (21%) in RPBE. Of 8 differences over 0.3 eV between those cases, r²SCAN+rVV10 had the right sign in 8, and was off by 0.63 eV (39%) on average. Most of the references rest on desorption peaks with an assumed prefactor, and are uncertain by about 15%. The largest misses, on diamond, are each for one mechanism. RPBE has no dispersion term, so can put a state that dispersion binds, as it does a large adsorbed molecule, far too high. The methods' agreement is therefore also counted without it."}, {"for": ["(001)-2×1, at the two atoms of one dimer (Si–Cl and Ge–H)", "(110), at two bonded surface atoms (Si–Cl and Ge–H)"], "about": "Plane-wave PAW DFT on slabs in the DFT code, with no zero-point terms. A learned potential proposed the structures, r²SCAN+rVV10 converged them, and any other method is a single point on those. This sort of step missed our check against measurements. Against 6 measured barriers to the desorption of H₂ from Si, Ge and diamond, and of HCl and HBr from Ge, with zero-point terms added and the lowest of our mechanisms for each, r²SCAN+rVV10 was off by 0.33 eV on average (15% of their mean size), and too high in 4. On the same structures the error was 0.34 eV (15%) in HSE06-D3(BJ), 0.43 eV (19%) in rev-vdW-DF2, 0.49 eV (21%) in RPBE. Of 8 differences over 0.3 eV between those cases, r²SCAN+rVV10 had the right sign in 8, and was off by 0.63 eV (39%) on average. Most of the references rest on desorption peaks with an assumed prefactor, and are uncertain by about 15%. The largest misses, on diamond, are each for one mechanism. RPBE has no dispersion term, so can put a state that dispersion binds, as it does a large adsorbed molecule, far too high. The methods' agreement is therefore also counted without it. A value “on a cluster” is a hybrid's on the slab, corrected to the named method on a cluster that is cut from it, and so isn't independent of that hybrid's."}], "members": [{"member": "(001)-2×1 with rebonded SB steps, at two neighbouring rebonded atoms at a step's foot (Si–Cl and Ge–H)", "note": "No path was found."}, {"member": "(001)-2×1 with unrebonded SB steps, at two neighbouring atoms of a step's edge (Si–Cl and Ge–H)", "note": "The path rises with no saddle."}, {"member": "(001)-2×1, at the two atoms of one dimer (Si–Cl and Ge–H)", "note": "The path rises with no saddle."}, {"member": "(110), at two bonded surface atoms (Si–Cl and Ge–H)", "r²SCAN+rVV10": 2.44, "CCSD(T) on a cluster": 2.57, "HSE06-D3(BJ)": 2.42, "rev-vdW-DF2": 2.18, "RPBE": 2.16, "ωB97M-V on a cluster": 2.55}, {"member": "(111), at two neighbouring top atoms (Si–Cl and Ge–H)", "note": "Its own record lists a doubt. Its saddle is very loose, or another motion's.", "r²SCAN+rVV10": 2.7, "HSE06-D3(BJ)": 2.68, "rev-vdW-DF2": 2.39, "RPBE": 2.4}], "agreement": {"margin": 0.03, "all methods but CCSD(T) on a cluster and RPBE and ωB97M-V on a cluster": {"on_each_member's_sign": {"agree": 2, "disagree": 0}, "on_each_pair's_order": {"agree": 1, "disagree": 0}}, "all methods": {"on_each_member's_sign": {"agree": 2, "disagree": 0}, "on_each_pair's_order": {"agree": 1, "disagree": 0}}, "HSE06-D3(BJ) against r²SCAN+rVV10": {"on_each_member's_sign": {"agree": 2, "disagree": 0}, "on_each_pair's_order": {"agree": 1, "disagree": 0}, "mean_difference": -0.02, "mean_absolute_difference_as_percent_of_the_mean_size": 0.8, "mean_absolute_difference_in_changes_between_members_as_percent_of_their_mean_size": 0.0}, "rev-vdW-DF2 against r²SCAN+rVV10": {"on_each_member's_sign": {"agree": 2, "disagree": 0}, "on_each_pair's_order": {"agree": 1, "disagree": 0}, "mean_difference": -0.285, "mean_absolute_difference_as_percent_of_the_mean_size": 11.1, "mean_absolute_difference_in_changes_between_members_as_percent_of_their_mean_size": 19.2}, "RPBE against r²SCAN+rVV10": {"on_each_member's_sign": {"agree": 2, "disagree": 0}, "on_each_pair's_order": {"agree": 1, "disagree": 0}, "mean_difference": -0.29, "mean_absolute_difference_as_percent_of_the_mean_size": 11.3, "mean_absolute_difference_in_changes_between_members_as_percent_of_their_mean_size": 7.7}}}, {"quantity": "the largest rise on the whole way from the reactants to the products, any desorption included, in eV", "methods_and_checks": [{"for": ["(001)-2×1 with rebonded SB steps, at two neighbouring rebonded atoms at a step's foot (Si–Cl and Ge–H)", "(001)-2×1 with unrebonded SB steps, at two neighbouring atoms of a step's edge (Si–Cl and Ge–H)", "(111), at two neighbouring top atoms (Si–Cl and Ge–H)"], "about": "Plane-wave PAW DFT on slabs in the DFT code, with no zero-point terms. A learned potential proposed the structures, r²SCAN+rVV10 converged them, and any other method is a single point on those. This sort of step missed our check against measurements. Against 6 measured barriers to the desorption of H₂ from Si, Ge and diamond, and of HCl and HBr from Ge, with zero-point terms added and the lowest of our mechanisms for each, r²SCAN+rVV10 was off by 0.33 eV on average (15% of their mean size), and too high in 4. On the same structures the error was 0.34 eV (15%) in HSE06-D3(BJ), 0.43 eV (19%) in rev-vdW-DF2, 0.49 eV (21%) in RPBE. Of 8 differences over 0.3 eV between those cases, r²SCAN+rVV10 had the right sign in 8, and was off by 0.63 eV (39%) on average. Most of the references rest on desorption peaks with an assumed prefactor, and are uncertain by about 15%. The largest misses, on diamond, are each for one mechanism. RPBE has no dispersion term, so can put a state that dispersion binds, as it does a large adsorbed molecule, far too high. The methods' agreement is therefore also counted without it."}, {"for": ["(001)-2×1, at the two atoms of one dimer (Si–Cl and Ge–H)", "(110), at two bonded surface atoms (Si–Cl and Ge–H)"], "about": "Plane-wave PAW DFT on slabs in the DFT code, with no zero-point terms. A learned potential proposed the structures, r²SCAN+rVV10 converged them, and any other method is a single point on those. This sort of step missed our check against measurements. Against 6 measured barriers to the desorption of H₂ from Si, Ge and diamond, and of HCl and HBr from Ge, with zero-point terms added and the lowest of our mechanisms for each, r²SCAN+rVV10 was off by 0.33 eV on average (15% of their mean size), and too high in 4. On the same structures the error was 0.34 eV (15%) in HSE06-D3(BJ), 0.43 eV (19%) in rev-vdW-DF2, 0.49 eV (21%) in RPBE. Of 8 differences over 0.3 eV between those cases, r²SCAN+rVV10 had the right sign in 8, and was off by 0.63 eV (39%) on average. Most of the references rest on desorption peaks with an assumed prefactor, and are uncertain by about 15%. The largest misses, on diamond, are each for one mechanism. RPBE has no dispersion term, so can put a state that dispersion binds, as it does a large adsorbed molecule, far too high. The methods' agreement is therefore also counted without it. A value “on a cluster” is a hybrid's on the slab, corrected to the named method on a cluster that is cut from it, and so isn't independent of that hybrid's."}], "members": [{"member": "(001)-2×1 with rebonded SB steps, at two neighbouring rebonded atoms at a step's foot (Si–Cl and Ge–H)", "note": "No path was found."}, {"member": "(001)-2×1 with unrebonded SB steps, at two neighbouring atoms of a step's edge (Si–Cl and Ge–H)", "note": "No saddle was found. Its own record lists a doubt.", "r²SCAN+rVV10": 2.84, "HSE06-D3(BJ)": 2.86, "rev-vdW-DF2": 2.76, "RPBE": 2.23}, {"member": "(001)-2×1, at the two atoms of one dimer (Si–Cl and Ge–H)", "note": "No saddle was found.", "r²SCAN+rVV10": 2.7, "CCSD(T) on a cluster": 2.7, "HSE06-D3(BJ)": 2.66, "rev-vdW-DF2": 2.38, "RPBE": 2.05, "ωB97M-V": 2.8}, {"member": "(110), at two bonded surface atoms (Si–Cl and Ge–H)", "r²SCAN+rVV10": 2.69, "CCSD(T) on a cluster": 2.69, "HSE06-D3(BJ)": 2.66, "rev-vdW-DF2": 2.36, "RPBE": 2.16, "ωB97M-V on a cluster": 2.75}, {"member": "(111), at two neighbouring top atoms (Si–Cl and Ge–H)", "note": "Its own record lists a doubt.", "r²SCAN+rVV10": 2.93, "HSE06-D3(BJ)": 2.92, "rev-vdW-DF2": 2.86, "RPBE": 2.45}], "agreement": {"margin": 0.03, "all methods but RPBE and CCSD(T) on a cluster and ωB97M-V on a cluster": {"on_each_member's_sign": {"agree": 4, "disagree": 0}, "on_each_pair's_order": {"agree": 5, "disagree": 0, "too_close_to_tell": 1}}, "all methods": {"on_each_member's_sign": {"agree": 4, "disagree": 0}, "on_each_pair's_order": {"agree": 5, "disagree": 0, "too_close_to_tell": 1}}, "HSE06-D3(BJ) against r²SCAN+rVV10": {"on_each_member's_sign": {"agree": 4, "disagree": 0}, "on_each_pair's_order": {"agree": 5, "disagree": 0, "too_close_to_tell": 1}, "mean_difference": -0.015, "mean_absolute_difference_as_percent_of_the_mean_size": 0.9, "mean_absolute_difference_in_changes_between_members_as_percent_of_their_mean_size": 23.3}, "rev-vdW-DF2 against r²SCAN+rVV10": {"on_each_member's_sign": {"agree": 4, "disagree": 0}, "on_each_pair's_order": {"agree": 5, "disagree": 0, "too_close_to_tell": 1}, "mean_difference": -0.2, "mean_absolute_difference_as_percent_of_the_mean_size": 7.2, "mean_absolute_difference_in_changes_between_members_as_percent_of_their_mean_size": 118.6}, "RPBE against r²SCAN+rVV10": {"on_each_member's_sign": {"agree": 4, "disagree": 0}, "on_each_pair's_order": {"agree": 5, "disagree": 0, "too_close_to_tell": 1}, "mean_difference": -0.568, "mean_absolute_difference_as_percent_of_the_mean_size": 20.3, "mean_absolute_difference_in_changes_between_members_as_percent_of_their_mean_size": 68.6}, "CCSD(T) on a cluster against r²SCAN+rVV10": {"on_each_member's_sign": {"agree": 2, "disagree": 0}, "on_each_pair's_order": {"agree": 0, "disagree": 0, "too_close_to_tell": 1}, "mean_difference": 0.0, "mean_absolute_difference_as_percent_of_the_mean_size": 0.0, "mean_absolute_difference_in_changes_between_members_as_percent_of_their_mean_size": null}}}, {"quantity": "the reaction energy, in eV", "methods_and_checks": [{"for": ["(001)-2×1 with rebonded SB steps, at two neighbouring rebonded atoms at a step's foot (Si–Cl and Ge–H)", "(001)-2×1 with unrebonded SB steps, at two neighbouring atoms of a step's edge (Si–Cl and Ge–H)", "(111), at two neighbouring top atoms (Si–Cl and Ge–H)"], "about": "Plane-wave PAW DFT on slabs in the DFT code, with no zero-point terms. A learned potential proposed the structures, r²SCAN+rVV10 converged them, and any other method is a single point on those. This sort of step missed our check against measurements. Against 6 measured barriers to the desorption of H₂ from Si, Ge and diamond, and of HCl and HBr from Ge, with zero-point terms added and the lowest of our mechanisms for each, r²SCAN+rVV10 was off by 0.33 eV on average (15% of their mean size), and too high in 4. On the same structures the error was 0.34 eV (15%) in HSE06-D3(BJ), 0.43 eV (19%) in rev-vdW-DF2, 0.49 eV (21%) in RPBE. Of 8 differences over 0.3 eV between those cases, r²SCAN+rVV10 had the right sign in 8, and was off by 0.63 eV (39%) on average. Most of the references rest on desorption peaks with an assumed prefactor, and are uncertain by about 15%. The largest misses, on diamond, are each for one mechanism. RPBE has no dispersion term, so can put a state that dispersion binds, as it does a large adsorbed molecule, far too high. The methods' agreement is therefore also counted without it."}, {"for": ["(001)-2×1, at the two atoms of one dimer (Si–Cl and Ge–H)", "(110), at two bonded surface atoms (Si–Cl and Ge–H)"], "about": "Plane-wave PAW DFT on slabs in the DFT code, with no zero-point terms. A learned potential proposed the structures, r²SCAN+rVV10 converged them, and any other method is a single point on those. This sort of step missed our check against measurements. Against 6 measured barriers to the desorption of H₂ from Si, Ge and diamond, and of HCl and HBr from Ge, with zero-point terms added and the lowest of our mechanisms for each, r²SCAN+rVV10 was off by 0.33 eV on average (15% of their mean size), and too high in 4. On the same structures the error was 0.34 eV (15%) in HSE06-D3(BJ), 0.43 eV (19%) in rev-vdW-DF2, 0.49 eV (21%) in RPBE. Of 8 differences over 0.3 eV between those cases, r²SCAN+rVV10 had the right sign in 8, and was off by 0.63 eV (39%) on average. Most of the references rest on desorption peaks with an assumed prefactor, and are uncertain by about 15%. The largest misses, on diamond, are each for one mechanism. RPBE has no dispersion term, so can put a state that dispersion binds, as it does a large adsorbed molecule, far too high. The methods' agreement is therefore also counted without it. A value “on a cluster” is a hybrid's on the slab, corrected to the named method on a cluster that is cut from it, and so isn't independent of that hybrid's."}], "members": [{"member": "(001)-2×1 with rebonded SB steps, at two neighbouring rebonded atoms at a step's foot (Si–Cl and Ge–H)", "r²SCAN+rVV10": 2.86, "HSE06-D3(BJ)": 2.86, "rev-vdW-DF2": 2.73, "RPBE": 2.39}, {"member": "(001)-2×1 with unrebonded SB steps, at two neighbouring atoms of a step's edge (Si–Cl and Ge–H)", "note": "Its own record lists a doubt.", "r²SCAN+rVV10": 2.84, "HSE06-D3(BJ)": 2.86, "rev-vdW-DF2": 2.76, "RPBE": 2.23}, {"member": "(001)-2×1, at the two atoms of one dimer (Si–Cl and Ge–H)", "r²SCAN+rVV10": 2.7, "CCSD(T) on a cluster": 2.7, "HSE06-D3(BJ)": 2.66, "rev-vdW-DF2": 2.38, "RPBE": 2.05, "ωB97M-V": 2.8}, {"member": "(110), at two bonded surface atoms (Si–Cl and Ge–H)", "r²SCAN+rVV10": 2.69, "CCSD(T) on a cluster": 2.69, "HSE06-D3(BJ)": 2.66, "rev-vdW-DF2": 2.36, "RPBE": 1.93, "ωB97M-V on a cluster": 2.75}, {"member": "(111), at two neighbouring top atoms (Si–Cl and Ge–H)", "note": "Its own record lists a doubt.", "r²SCAN+rVV10": 2.93, "HSE06-D3(BJ)": 2.92, "rev-vdW-DF2": 2.86, "RPBE": 2.45}], "agreement": {"margin": 0.03, "all methods but RPBE and CCSD(T) on a cluster and ωB97M-V on a cluster": {"on_each_member's_sign": {"agree": 5, "disagree": 0}, "on_each_pair's_order": {"agree": 8, "disagree": 0, "too_close_to_tell": 2}}, "all methods": {"on_each_member's_sign": {"agree": 5, "disagree": 0}, "on_each_pair's_order": {"agree": 8, "disagree": 0, "too_close_to_tell": 2}}, "HSE06-D3(BJ) against r²SCAN+rVV10": {"on_each_member's_sign": {"agree": 5, "disagree": 0}, "on_each_pair's_order": {"agree": 8, "disagree": 0, "too_close_to_tell": 2}, "mean_difference": -0.012, "mean_absolute_difference_as_percent_of_the_mean_size": 0.7, "mean_absolute_difference_in_changes_between_members_as_percent_of_their_mean_size": 23.4}, "rev-vdW-DF2 against r²SCAN+rVV10": {"on_each_member's_sign": {"agree": 5, "disagree": 0}, "on_each_pair's_order": {"agree": 8, "disagree": 0, "too_close_to_tell": 2}, "mean_difference": -0.186, "mean_absolute_difference_as_percent_of_the_mean_size": 6.6, "mean_absolute_difference_in_changes_between_members_as_percent_of_their_mean_size": 118.7}, "RPBE against r²SCAN+rVV10": {"on_each_member's_sign": {"agree": 5, "disagree": 0}, "on_each_pair's_order": {"agree": 8, "disagree": 0, "too_close_to_tell": 2}, "mean_difference": -0.594, "mean_absolute_difference_as_percent_of_the_mean_size": 21.2, "mean_absolute_difference_in_changes_between_members_as_percent_of_their_mean_size": 117.2}, "CCSD(T) on a cluster against r²SCAN+rVV10": {"on_each_member's_sign": {"agree": 2, "disagree": 0}, "on_each_pair's_order": {"agree": 0, "disagree": 0, "too_close_to_tell": 1}, "mean_difference": 0.0, "mean_absolute_difference_as_percent_of_the_mean_size": 0.0, "mean_absolute_difference_in_changes_between_members_as_percent_of_their_mean_size": null}}}]}